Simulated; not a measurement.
{"formula": "NaBaFeCmO6", "space_group": "F-43m", "property": "relaxed structure and formation energy", "method": {"name": "r²SCAN+U (U = 2.5 eV on Fe)", "program": "dft", "known_error": "On oxides and halides with a U in our tests, it missed measured formation enthalpies by 0.03 eV per atom and volumes by 1% on average."}, "notes": ["DFT took every step of the relaxation. No distortion of lower symmetry was looked for, except any that an order of spins or orbitals brings, so the crystal may be unstable against one.", "The values with spin–orbit coupling rest on a further run, with no atom moved and the spins started along c. All the others leave it out. With Pa to Cm we haven't tested the coupling's effect on the formation energy against measurement, and it can differ much between functionals and between programs.", "The hull is built from a list of measured and predicted phases of these elements, in the same method. Most of those were relaxed by a learned potential and then loosely by DFT, which in a few left the potential's cell as it was.", "The energies of the metals with a U, and of O₂, F₂ and Cl₂, each have a shift that is fitted to measured formation enthalpies.", "The density takes Cm's mass number as 247.", "Our list of phases has no other structure of this formula, so none was compared.", "Nearly all the compounds of Cm from which the hull is built are copies of like elements' compounds, so a missing competing phase is likelier than usual.", "Curium has no stable isotope, so this crystal is radioactive.", "Its two gaps alone don't show whether spin–orbit coupling has inverted the bands.", "r²SCAN+U can choose the wrong magnetic order, or give one to a crystal that really has none."], "caution": "Some of these results are doubtful; see the notes after them.", "values": {"formation_energy_eV_per_atom": -2.222, "energy_above_hull_meV_per_atom": 91, "band_gap_eV": 0.0, "states_at_fermi_level_per_eV_per_atom": 0.06, "unenhanced_sommerfeld_coefficient_mJ_per_K2_per_mol_of_atoms": 0.15, "density_g_per_cm3": 6.93, "volume_Å3_per_atom": 13.39, "magnetic_order": "ferromagnetic", "kind_of_order_is_decided_in_this_method": true, "net_moment_μB_per_formula_unit": 9.0, "formation_energy_with_spin_orbit_eV_per_atom": -2.277, "band_gap_with_spin_orbit_eV": 0.28, "dimensions_of_bonding": 3, "is_polar": false, "nearest_neighbours_Å": {"Fe–O": 1.96, "Cm–O": 2.1, "Ba–O": 2.87, "Na–O": 2.87}, "neighbours": {"Na": "12 O at 2.87 Å [NaO₁₂ cuboctahedron]", "Ba": "12 O at 2.87 Å [BaO₁₂ cuboctahedron]", "Fe": "6 O at 1.96 Å [FeO₆ octahedron]", "Cm": "6 O at 2.10 Å [CmO₆ octahedron]", "O": "1 Fe at 1.96 Å, 1 Cm at 2.10 Å, 2 Na at 2.87 Å and 2 Ba at 2.87 Å"}, "shortest_distances_of_other_pairs_Å": {"Na–Fe": 3.52, "Na–Cm": 3.52, "Ba–Fe": 3.52, "Ba–Cm": 3.52}, "lowest_mixture_of_other_formulas": [{"formula": "CmO2", "space_group": "Fm-3m", "share_of_atoms": 0.3, "formation_energy_eV_per_atom": -3.125}, {"formula": "Na2FeO3", "space_group": "C2/c", "share_of_atoms": 0.3, "formation_energy_eV_per_atom": -1.655, "structure_is_from": "our own calculations"}, {"formula": "BaFeO3", "space_group": "R3m", "share_of_atoms": 0.25, "formation_energy_eV_per_atom": -2.208}, {"formula": "BaO2", "space_group": "I4/mmm", "share_of_atoms": 0.15, "formation_energy_eV_per_atom": -2.186, "structure_is_from": "the Materials Project"}], "energy_above_that_mixture_meV_per_atom": 91}, "structure": {"cell": {"a": 8.122}, "sites": [["Na", "4a", 0, 0, 0], ["Ba", "4b", 0.5, 0.5, 0.5], ["Fe", "4c", 0.25, 0.25, 0.25], ["Cm", "4d", 0.75, 0.75, 0.75], ["O", "24g", 0.0085, 0.25, 0.25]], "relaxed_in": "r²SCAN+U (U = 2.5 eV on Fe)", "before_relaxation": {"source": "a guess, made by putting other elements into another crystal's structure, with its cell estimated from like compounds, by learned potentials and a fit to DFT's volumes", "space_group": "F-43m", "cell": {"a": 8.051}, "sites": [["Na", "4a", 0, 0, 0], ["Ba", "4b", 0.5, 0.5, 0.5], ["Fe", "4c", 0.25, 0.25, 0.25], ["Cm", "4d", 0.75, 0.75, 0.75], ["O", "24g", 0.0215, 0.25, 0.25]]}}, "notes_on_the_results": {"notes": ["The states at the Fermi level are averaged over about 0.1 eV. Its bands overlap so little that this average may be what gives it most of them, so they and the Sommerfeld coefficient are only rough.", "Through its 12 O, Na shares faces with 6 Ba, 4 Fe and 4 Cm, and corners with 12 Na. Through its 12 O, Ba shares faces with 6 Na, 4 Fe and 4 Cm, and corners with 12 Ba. Through its 6 O, Fe shares faces with 4 Na and 4 Ba, and corners with 6 Cm. Through its 6 O, Cm shares faces with 4 Na and 4 Ba, and corners with 6 Fe.", "The formation energy is relative to bcc Na, bcc Ba, Fe's fitted energy, antiferromagnetic distorted double hcp Cm and O₂'s fitted energy.", "The relaxed crystal is itself among the listed phases, one built by analogy with a form of NaBaCeFeO₆.", "The Fe ions lie on a symmetry axis and, by a rough count from the net moment, may have their d level partly filled, and no run started from a Jahn–Teller distortion that alternates from ion to ion. So r²SCAN+U could have missed a gap that needs such a distortion, or an order of the orbitals or charges.", "Occupations of the d shells' natural orbitals, out of 1 for each spin, with U = 2.5 eV on Fe: Fe, majority 0.99 × 3, 0.91 × 2 and minority 0.30 × 2, 0.12 × 3.", "The electrons with a U may settle in several states, and this is the lowest that a search found in this cell.", "Any gap is under 0.05 eV, as the valence and conduction bands touch or nearly do. They are at most 0.01 eV apart.", "The crystal comes out as a metal with its U, which suits insulators: a U favours moments, and an order of charges or orbitals that would open a gap can be missed."]}, "run_times": {"relaxation_and_ground_state": ["r²SCAN+U single point, 17 runs (spin-polarised): from 7 s (10 atoms, 4×4×4 k-mesh, light settings) to 77 s (10 atoms, 9×9×9 k-mesh) on 4 vCPUs, summing to 6.6 min.", "r²SCAN+U single point, 9 runs (spin-polarised): from 14 s (20 atoms, 108 k-points, light settings) to 1.9 min (40 atoms, 100 k-points) on 16 vCPUs, summing to 7.7 min.", "r²SCAN+U search for the lowest filling of the orbitals, 2 runs (10 atoms, spin-polarised, light settings): 5 s (16 k-points) and 20 s (3×3×3 k-mesh) on 4 vCPUs.", "r²SCAN+U relaxation, 3 runs (spin-polarised): from 56 s (10 atoms, 7×7×7 k-mesh, 7 steps) to 5.8 min (40 atoms, 32 k-points, 7 steps) on 16 vCPUs (Intel Xeon), summing to 9.3 min.", "r²SCAN+U single point with band energies, 2 runs (10 atoms, 9×9×9 k-mesh, spin-polarised): 32 s (bands at 73 k-points) and 46 s (bands at 200 k-points) on 16 vCPUs (Intel Xeon).", "r²SCAN+U single point with band energies, 2 runs (10 atoms, 9×9×9 k-mesh, spin-polarised): 27 s (bands at 3 k-points) and 85 s (bands at 8 k-points) on 4 vCPUs.", "r²SCAN+U single point with density of states (10 atoms, 5×5×5 k-mesh, 10×10×10 k-mesh for the density of states, spin-polarised): 20 s on 4 vCPUs (AMD EPYC).", "r²SCAN+U+SOC single point with density of states (10 atoms, 5×5×5 k-mesh, 10×10×10 k-mesh for the density of states): 87 s on 16 vCPUs (Intel Xeon).", "r²SCAN+U+SOC single point with band energies (10 atoms, 5×5×5 k-mesh, bands at 13 k-points): 3.5 min on 4 vCPUs (Intel Xeon).", "r²SCAN+U+SOC single point with band energies (10 atoms, 5×5×5 k-mesh, with a search for the band edges over many further k-points): 3.5 min on 16 vCPUs (Intel Xeon).", "Together these used 7.0 vCPU-hours."]}}